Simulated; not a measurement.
{"formula": "Ba2MgTeO6", "space_group": "Fm-3m", "property": "Seebeck coefficient against doping and temperature", "of": {"carriers": "holes"}, "method": {"name": "Boltzmann equation at a constant relaxation time, on HSE06's bands with spin–orbit coupling, as our own script fitted them to its levels and r²SCAN's", "program": "The DFT code and BoltzTraP2 26.3.1"}, "notes": ["BoltzTraP2 interpolated the bands from 66 k-points that symmetry leaves distinct, and misses further points near the edges by about 1 meV.", "Each mass is that of one parabolic band with as many holes and the same conductivity or Seebeck coefficient.", "While one sign of carrier conducts, the coefficient depends on how the relaxation time changes with energy, and not on its length. The second set of values has scattering in proportion to the density of states, which in doped crystals missed measurements by more, nearly always falling short, and sometimes had the wrong sign.", "Doping only moves the Fermi level in the static crystal's bands, which is crude at 10²¹ per cm³. Phonon drag and polarons are left out, and whether the crystal can be so doped or so heated isn't calculated.", "The remaining notes are on the crystal's structure and ground state.", "The gap in r²SCAN is typically 20 to 30% too narrow, by our tests."], "caution": "Some of these results are doubtful; see the notes after them.", "structure": {"cell": {"a": 8.138}, "sites": [["Ba", "8c", 0.25, 0.25, 0.25], ["Mg", "4a", 0, 0, 0], ["Te", "4b", 0.5, 0.5, 0.5], ["O", "24e", 0.2617, 0, 0]], "relaxed_in": "r²SCAN", "starting_structure": "a calculated one from the Materials Cloud three-dimensional crystals database, as copied in the data set Massive Atomic Diversity"}, "values": {"net_doping_per_cm3": [1e+18, 1e+19, 1e+20, 1e+21], "seebeck_coefficient_microvolt_per_K": {"300 K": [736, 538, 342, 156], "600 K": [809, 611, 413, 217], "900 K": [847, 649, 451, 253]}, "seebeck_coefficient_with_scattering_by_density_of_states_microvolt_per_K": {"300 K": [669, 472, 280, 124], "600 K": [770, 572, 375, 186], "900 K": [815, 617, 419, 224]}, "conductivity_over_relaxation_time_1e18_per_ohm_m_s": {"300 K": [0.014, 0.14, 1.4, 13], "600 K": [0.012, 0.12, 1.2, 12], "900 K": [0.011, 0.11, 1.1, 10]}, "fermi_level_below_the_valence_band_top_eV": {"300 K": [-0.15, -0.09, -0.03, 0.05], "600 K": [-0.36, -0.24, -0.12, 0.01], "900 K": [-0.6, -0.42, -0.24, -0.05]}, "conductivity_mass_in_electron_masses": {"300 K": [2.0, 2.0, 2.0, 2.1], "600 K": [2.3, 2.3, 2.3, 2.4], "900 K": [2.7, 2.7, 2.7, 2.8]}, "seebeck_mass_in_electron_masses": {"300 K": [6.6, 6.6, 6.6, 6.5], "600 K": [5.8, 5.8, 5.8, 5.6], "900 K": [5.2, 5.2, 5.1, 5.0]}, "highest_power_factor_over_relaxation_time_1e10_W_per_m_K2_s": {"300 K": 32, "600 K": 56, "900 K": 66}, "doping_at_that_power_factor_per_cm3": {"300 K": 1e+21, "600 K": 1e+21, "900 K": 1e+21}, "seebeck_coefficient_at_that_power_factor_microvolt_per_K": {"300 K": 159, "600 K": 217, "900 K": 253}, "gap_of_these_bands_eV": 3.94}, "ground_state": {"method": "r²SCAN", "program": "dft", "energy_above_hull_meV_per_atom": 0, "magnetic_order": "none"}, "notes_on_the_results": {"notes": ["The bands are r²SCAN's, corrected by a fit to HSE06's own levels at 52 k-points. Near the edges the fit misses a point that is left out of it by about 2 meV, on average.", "The bands have a gap of 3.94 eV, against a gap of 2.91 eV in r²SCAN with spin–orbit coupling.", "Within 0.3 eV of their top, the valence bands have maxima at Γ (one valley, shared by 2 bands) and at Γ (one valley, 0.02 eV lower).", "The highest power factor is sought among the dopings of 10¹⁷ to 10²¹ per cm³ that give the coefficient the carriers' own sign, and leave the Fermi level within 0.5 eV of the gap. At 600 and 900 K it is still rising at one of those limits."], "on_the_method": {"known_error": "In our only tests with gaps over 1 eV in r²SCAN, on three oxides and TiCoSb, whose gaps reach 2.2 eV, it fell short of all 14 measured coefficients, typically by a third."}}, "run_times": {"this_property": ["r²SCAN+SOC single point with band energies, 3 runs (10 atoms, 4×4×4 k-mesh): from 9 s (bands at 10 k-points) to 17 s (bands at 20 k-points) on 4 vCPUs (AMD EPYC), summing to 39 s.", "r²SCAN+SOC single point with band energies (10 atoms, 4×4×4 k-mesh, bands at 64 k-points): 12 s on 16 vCPUs (AMD EPYC).", "Gaussian-process model of a hybrid's correction to the bands, 3 runs: 1 to 2 s each on 4 vCPUs (Intel Xeon), summing to 5 s.", "HSE06+SOC single point with band energies, 2 runs (10 atoms, 3×3×3 k-mesh, light settings): 55 s (bands at 20 k-points) and 63 s (bands at 28 k-points) on 16 vCPUs (AMD EPYC).", "BoltzTraP2, band interpolation and Boltzmann transport (10 atoms, 8 bands, 66 irreducible k-points): 6 s on 4 vCPUs (Intel Xeon).", "BoltzTraP2, band interpolation and search for valleys (10 atoms, 8 bands, 66 irreducible k-points): 3 s on 4 vCPUs (Intel Xeon).", "Together these used 38 vCPU-minutes."]}}